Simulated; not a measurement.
{"property": "capture of carriers at a defect's level", "host": "rock-salt MgO", "formula": "MgO", "space_group": "Fm-3m", "defect": "Ni on a site of Mg", "symbol": "Ni_Mg", "level": "(0/-1)", "series": ["Capture at the levels of Ni_Mg in rock-salt MgO", "Capture at the (0/-1) level of Ni_Mg in rock-salt MgO, alone and with a neighbouring defect", "Capture at the (0/-1) level of defects on a site of Mg in rock-salt MgO", "Capture at the (0/-1) level of Ni on a cation's site, in several hosts"], "method": "Every value is calculated by DFT, and not measured, in our plane-wave PAW DFT code. Each is under its method's name: the screened hybrid HSE06; DD-r²SCAN, which is r²SCAN with a share of 1/ε∞ = 0.333 of unscreened exact exchange; the middle-range hybrid HISS; or plain r²SCAN, whose gap is too narrow. The cell has 160 sites, on r²SCAN's lattice, with one mean-value k-point and smooth cutoffs centred on 510 eV (HSE06 and HISS) and 540 eV (DD-r²SCAN and r²SCAN). Each charge's start came from a search of many sites, shapes and spins in r²SCAN and HSE06. HSE06 relaxed those starts. To find two states that a downhill path joins, one charge's structure is then given the other charge and relaxed. Each method relaxed both states at those spins, and followed each along the line through the minima, with closed shells kept unpolarised. Lower electronic states were searched for at both minima's structures, and not at the other points. The points take a looser SCF tolerance than the default, which moved a test's energy by under 0.2 meV. Where the carrier leaves its orbital on the defect, the difference of the two curves is extended as a straight line. Levels have Kumagai and Oba's correction (Phys. Rev. B 89, 195205), and count from that method's own band edges. The ions beyond the cell are added, as a second vibration that a point charge displaces, to the relaxation energies, Huang–Rhys factors, light, barriers and cross-sections. Cross-sections follow Alkauskas, Yan and Van de Walle (Phys. Rev. B 90, 075202), on each method's anharmonic curves. All take HSE06's electron–phonon coupling with the bands within 26 meV of the edge, uncorrected for the cell's charge, and a point charge's Sommerfeld factor at HSE06's harmonic mean mass. That analysis is by our own code. There is no spin–orbit coupling, dispersion term, vibrational entropy or narrowing of the gap by vibrations.", "lab_check": {"result": "This kind missed most of the marks that were set before it was compared with measurements. Only its levels passed. The figures are HSE06's, mostly for Si, Ge and GaN, and no gate oxide or silicon nitride was checked.", "levels": "Passed in HSE06 and DD-r²SCAN, and missed in the other two. 55 of 57 were found, and missed by 0.13 eV on average (10% of the gap), and by up to 0.67. DD-r²SCAN's missed by 0.13, HISS's by 0.18 and r²SCAN's by 0.28. Differences within a host missed by 0.14 eV, which is 90% of their mean size, though those over 0.2 eV had the right sign in 93% of pairs. The only three in oxides (Ga₂O₃ and ZnO) were all about 0.4 eV too shallow (34 to 71% of their depth). HSE06's gaps of GaN and AlN are 8% too narrow, and the other hybrids' 5 to 16% too wide. Oxides' gaps may be further off.", "relaxation_energies": "Missed. 20 were too large by 0.17 eV on average (53% of the measured mean), as an offset and not a factor, and the other hybrids' were larger still. In GaN about 0.07 eV of that comes from how the measured ones are defined. Changes within a host were good to 28%, and those over 0.1 eV had the right sign in 96% of pairs. Ten phonon energies were 37% too low, largely as they leave out the ions beyond the cell.", "light": "Missed. All 16 energies were too low, by 0.45 eV on average (17%; DD-r²SCAN's missed by 12% and HISS's by 11%) and by up to 1.3 in ZnO, though changes over 0.2 eV within a host all had the right sign. Ten widths in GaN were within 11% on average, but their order was unreliable.", "cross_sections": "Missed badly. 30 of 44 got a value. The 16 that release under three times their relaxation energy were off by a median factor of 10, and by up to 10⁵. The other 14 were off by a median factor of about 6,000, and by up to 10¹⁰ or more, nearly all too low, as were all 7 at attractive centres.", "barriers": "Missed. The cross-sections' own had a value for only 11, which missed by 0.02 eV on average, or as much as their size. Of the 16 classical barriers on the curves, 8 were under 0.1 eV, and the rest were 0.12 to 2.3 eV. So a high barrier or a small cross-section here doesn't show that the real capture is slow."}, "known_error": "A random sample, of 69 levels of 25 defects, was repeated in HSE06 in a cell about twice as large, at one k-point. In gaps over 2 eV the levels moved by 0.3% of the gap on average, the relaxation energies by 1.5% of their mean and the barriers by 5% of theirs. In narrower gaps those were 1.3%, 7% and 27%, the last mostly in a few cases. Cross-sections typically moved under twofold, but at worst by over 10⁵ (in Ge). By the later, fuller set of those repeats, about one in nine distances between the minima, and one in seven Huang–Rhys factors, moved by 10% or more. Searching 26 crossings in all coordinates changed their barriers by about 20% of their mean, and lowered 5 by over 0.1 eV. In a small cell, VASP's HSE06 repeated 172 sums of the two relaxation energies to 0.3% of their mean in the wider gaps, and to 0.5% in the narrower. In one more it ended in another electronic state, and was 55% higher. A barrier that rests on an extended curve is rough. Searching 47 defects again, with three times the random moves, found a state that was over 0.1 eV lower at 5 of their 154 stable charges (3%), all in oxides.", "definitions": "Q is the mass-weighted distance along the straight line from the higher charge's minimum (x = 0) to the lower's (x = 1). A charge's relaxation energy is its energy at the other's structure above its own minimum. Its phonon energy is from the cell's curvature along Q about that minimum, and its Huang–Rhys factor counts the phonons in its relaxation. A barrier on the curves is the least classical energy at which the two states meet, with the carrier at its band's edge. Tunnelling or a crossing off the line can make a real activation energy far lower, and a repulsive centre's field adds to it. Marcus's is (released − λ)²/4λ, for the mean relaxation energy λ, where the two are within twofold. A capture is inverted if it releases more than the final charge's relaxation energy. Light's energies are vertical ones, between the level and that band's edge. They're given where they lie in the gap and both charges keep the carrier on the defect, and don't show that it glows. A width is at half height, for a Gaussian. It takes one vibration along the line for all those in the cell, and so is narrower than they would give wherever soft and stiff ones both take part. A cross-section is for direct capture by many phonons alone, into one final structure, and is the coefficient over √(3kT/m), with the density-of-states mass. It leaves out capture through excited or hydrogen-like states, other vibrations, Auger capture and light, so a real one can be far larger. The carrier is taken to be in its band, though many oxides trap holes by themselves. A host's atom between the sites, with an empty site beside it, has sometimes just swung aside by about 1 Å, with its bonds whole. A small v is a vacancy.", "notes_with_values_in_HSE06_unless_they_name_another_method": ["Some of these results are doubtful; see the notes after them."], "band_gap_eV": {"HSE06": 6.54, "DD-r²SCAN": 8.62, "HISS": 7.81, "r²SCAN": 5.69}, "level_above_valence_band_eV": {"HSE06": 5.49, "DD-r²SCAN": 7.13, "HISS": 6.07, "r²SCAN": 4.87}, "distance_between_the_minima_u½Å": {"HSE06": 1.4, "DD-r²SCAN": 1.39, "HISS": 1.4, "r²SCAN": 1.36}, "longest_move_of_an_atom_Å": {"HSE06": 0.16, "DD-r²SCAN": 0.14, "HISS": 0.15, "r²SCAN": 0.14}, "part_of_each_relaxation_energy_from_ions_beyond_the_cell_eV": 0.42, "states": [{"charge": 0, "net_spin_μB": 2, "structure_in_HSE06": "One Ni lies on a 6-fold site of Mg, with 6 O at 2.11 Å.", "relaxation_energy_eV": {"HSE06": 1.39, "DD-r²SCAN": 1.46, "HISS": 1.47, "r²SCAN": 1.33}, "phonon_energy_meV": {"HSE06": 65, "DD-r²SCAN": 68, "HISS": 68, "r²SCAN": 65}, "Huang_Rhys_factor": {"HSE06": 20.0, "DD-r²SCAN": 20.0, "HISS": 20.0, "r²SCAN": 19.0}}, {"charge": -1, "net_spin_μB": 1, "structure_in_HSE06": "One Ni lies on a 6-fold site of Mg, with 6 O at 2.16 to 2.27 Å.", "relaxation_is_a_rough_one_from_an_extended_curve_in": "r²SCAN", "relaxation_energy_eV": {"HSE06": 1.41, "DD-r²SCAN": 1.49, "HISS": 1.5, "r²SCAN": 1.32}, "phonon_energy_meV": {"HSE06": 65, "DD-r²SCAN": 68, "HISS": 68, "r²SCAN": 65}, "Huang_Rhys_factor": {"HSE06": 20.0, "DD-r²SCAN": 20.0, "HISS": 21.0, "r²SCAN": 19.0}}], "electron_capture": {"reaction": "Ni_Mg(0) + e⁻ → Ni_Mg(-1)", "centre": "neutral", "energy_released_eV": {"HSE06": 1.05, "DD-r²SCAN": 1.49, "HISS": 1.74, "r²SCAN": 0.82}, "barrier_rests_on_an_extended_curve_in": "r²SCAN", "barrier_on_the_curves_eV": {"HSE06": 0.02, "DD-r²SCAN": 0.0, "HISS": 0.01, "r²SCAN": 0.05}, "Marcus's_barrier_eV": {"HSE06": 0.02, "DD-r²SCAN": 0.0, "HISS": 0.01, "r²SCAN": 0.05}, "emitted_light_eV": {"HISS": 0.24}, "absorbed_light_that_frees_the_carrier_eV": {"HSE06": 2.44, "DD-r²SCAN": 2.95, "HISS": 3.21, "r²SCAN": 2.14}, "direct_multiphonon_cross_section_at_300_K_cm²": {"HSE06": 2.3e-16, "DD-r²SCAN": 4.4e-16, "HISS": 3.8e-16, "r²SCAN": 9.9e-17}, "its_range_among_the_hybrids_in_decades": 0.3, "in_HSE06": {"coupling_eV_per_u½Å": 0.017, "coupling_taken_at": "Ni_Mg(-1)", "Sommerfeld_factor_at_300_K": 1.0, "coefficient_at_300_K_cm³_per_s": 4.5e-09, "cross_section_cm²": {"150 K": 3.3e-16, "450 K": 1.8e-16}, "its_activation_energy_near_300_K_eV": -0.01}}, "hole_capture": {"reaction": "Ni_Mg(-1) + h⁺ → Ni_Mg(0)", "centre": "attractive", "energy_released_eV": {"HSE06": 5.49, "DD-r²SCAN": 7.13, "HISS": 6.07, "r²SCAN": 4.87}, "barrier_on_the_curves_eV": {"HSE06": "over 2.5", "DD-r²SCAN": "over 2.5", "HISS": "over 2.5", "r²SCAN": "over 2.5"}, "Marcus's_barrier_eV": {"HSE06": "over 2.5", "DD-r²SCAN": "over 2.5", "HISS": "over 2.5", "r²SCAN": 2.37}, "emitted_light_eV": {"HSE06": 4.1, "DD-r²SCAN": 5.67, "HISS": 4.6, "r²SCAN": 3.55}, "its_width_at_0_K_eV": {"HSE06": 0.73, "DD-r²SCAN": 0.76, "HISS": 0.76, "r²SCAN": 0.72}, "absorbed_light_that_frees_the_carrier_eV": {"DD-r²SCAN": 8.61, "HISS": 7.57}, "doubts_on_the_cross_section": "In HSE06 the capture releases over three times its relaxation energy, where one vibration gives far too little, and other routes usually take over. The coupling along the line is very weak, as it is where symmetry forbids it, so other vibrations, or a band just past the edge, may carry the capture. An attractive centre often captures much faster through its hydrogen-like states.", "direct_multiphonon_cross_section_at_300_K_cm²": {"HSE06": "under 1e-24", "DD-r²SCAN": "under 1e-24", "HISS": "under 1e-24", "r²SCAN": "under 1e-24"}, "in_HSE06": {"coupling_eV_per_u½Å": 0.0, "coupling_taken_at": "Ni_Mg(0)", "Sommerfeld_factor_at_300_K": 15.0}}, "agreement_between_methods": {"the_level_lies": {"in the gap's upper half": "HSE06, DD-r²SCAN, HISS and r²SCAN"}, "the_lower_barrier_on_the_curves_is": {"the electron's": "HSE06, DD-r²SCAN, HISS and r²SCAN"}, "the_electron's_capture_is": {"not inverted": "HSE06 and r²SCAN", "inverted": "DD-r²SCAN and HISS"}, "the_hole's_capture_is": {"inverted": "HSE06, DD-r²SCAN, HISS and r²SCAN"}, "range_of_λ_among_the_hybrids_as_percent_of_its_mean": 6}, "atoms_in_HSE06": {"orbital_that_takes_the_carrier": "By Löwdin's projections at x = 0.5 and one k-point, which can make like atoms differ, it has 85% on Ni1 (mostly d), and 0% on the half of the atoms that is furthest from the defect.", "bonds_and_near_distances_that_change_most_Å_from_0_to_-1": ["O6–Ni1 2.110 → 2.269", "O5–Ni1 2.110 → 2.269", "O5–Mg2 2.102 → 1.978", "Mg1–O6 2.102 → 1.978", "O2–Ni1 2.109 → 2.224", "O4–Ni1 2.110 → 2.224"], "columns": "atom | place at x = 0, in Å from the defect's middle | move to x = 1, in Å | moments at x = 0 and 1, in μB | Bader charges likewise", "nearest_atoms": ["Ni1 | 0.00 0.00 0.00 | 0.00 0.00 0.00 | 1.70 0.93 | 1.25 0.64", "O1 | 0.00 0.00 -2.11 | 0.00 0.00 -0.05 | 0.04 0.02 | -1.66 -1.69", "O2 | 2.11 0.00 0.00 | 0.11 0.00 0.00 | 0.04 0.01 | -1.66 -1.69", "O3 | 0.00 0.00 2.11 | 0.00 0.00 0.05 | 0.04 0.02 | -1.66 -1.69", "O4 | -2.11 0.00 0.00 | -0.11 0.00 0.00 | 0.04 0.01 | -1.66 -1.69", "O5 | 0.00 -2.11 0.00 | 0.00 -0.16 0.00 | 0.04 0.00 | -1.66 -1.70", "O6 | 0.00 2.11 0.00 | 0.00 0.16 0.00 | 0.04 0.00 | -1.66 -1.70", "Mg1 | 0.00 4.21 0.00 | 0.00 0.04 0.00 | 0.00 0.00 | 1.74 1.73", "Mg2 | 0.00 -4.21 0.00 | 0.00 -0.04 0.00 | 0.00 0.00 | 1.74 1.73"]}, "curves_in_HSE06": {"columns": "x | Q in u½Å | the cell's energy in eV above its own minimum, of Ni_Mg(0) | of Ni_Mg(-1). Brackets mark a point that the curve leaves out, as one charge's electrons are changing their state there or before it, and a dash one that wasn't obtained.", "points": ["-1.55 | -2.17 | 2.615 | –", "-1.15 | -1.62 | 1.411 | –", "-0.76 | -1.07 | 0.608 | –", "-0.38 | -0.53 | 0.144 | (1.709)", "0.00 | 0.00 | 0.000 | 0.986", "0.25 | 0.35 | 0.062 | 0.556", "0.50 | 0.70 | 0.246 | 0.248", "0.75 | 1.05 | 0.548 | 0.062", "1.00 | 1.40 | 0.968 | 0.000", "1.38 | 1.93 | 1.818 | 0.141", "1.77 | 2.49 | 3.001 | 0.603", "2.17 | 3.05 | 4.500 | 1.405", "2.59 | 3.64 | 6.384 | 2.608"]}, "host_crystal": {"primitive_cell_Å": ["2.1019 -2.1019 0.0000", "-2.1019 0.0000 -2.1019", "2.1019 2.1019 0.0000"], "supercell_matrix": [[1, 4, 5], [-1, -2, 3], [3, -2, -1]], "nearest_image_Å": 12.6, "means_over_directions_in_r²SCAN": {"optical_permittivity": 3.01, "static_permittivity": 9.8, "mean_longitudinal_optical_phonon_meV": 89}, "masses_of_one_band_and_valley_in_HSE06": {"electron": {"density_of_states": 0.36, "harmonic_mean": 0.36}, "hole": {"density_of_states": 2.3, "harmonic_mean": 0.86}}}, "notes_on_the_results": {"notes_with_values_in_HSE06_unless_they_name_another_method": ["In r²SCAN the carrier changes its orbital on the defect between the minima. The curves keep to one orbital, so barriers beyond that change are less sure."]}, "run_times": ["HSE06 relaxation and search for lower electronic states in our DFT code, 3 runs (160 atoms): 21 to 63 s each on one H100.", "HSE06 in our DFT code: both charges' relaxations, the points of both curves, and the searches for lower electronic states (160 atoms): 229 s on one H100.", "HSE06 relaxation of the perfect supercell, and band edges in the primitive cell, in our DFT code (160 atoms): 14 s on one H200.", "HSE06 electron–phonon couplings with the band edges in our DFT code (160 atoms): 151 s on one H100.", "DD-r²SCAN in our DFT code: both charges' relaxations, the points of both curves, and the searches for lower electronic states (160 atoms): 278 s on one H100.", "DD-r²SCAN relaxation of the perfect supercell, and band edges in the primitive cell, in our DFT code (160 atoms): 20 s on one H200.", "HISS in our DFT code: both charges' relaxations, the points of both curves, and the searches for lower electronic states (160 atoms): 285 s on one H100.", "HISS relaxation of the perfect supercell, and band edges in the primitive cell, in our DFT code (160 atoms): 35 s on one H200.", "r²SCAN in our DFT code: both charges' relaxations, the points of both curves, and the searches for lower electronic states (160 atoms): 1,114 s on 32 vCPUs (AMD EPYC 9755).", "r²SCAN relaxation of the perfect supercell, and band edges in the primitive cell, in our DFT code (160 atoms): 13 s on 32 vCPUs (AMD EPYC)."]}